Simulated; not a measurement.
{"formula": "Cs3KRu2O8", "space_group": "P-3m1", "property": "magnetic ground state among collinear orders", "method": {"name": "r²SCAN", "program": "dft", "known_error": "On insulators without a U in our tests, it told rightly whether a magnet has a net moment or is an antiferromagnet in 124 of 135, missed measured ordered moments by 0.4 μB on average, and gave an order to 9 of 22 that really have none. Its competing phases and elements may have used any of our builds. Put on one zero, their energies agreed within 0.13 meV per atom in nine of ten, but about one magnetic run in fifty ended in another state."}, "notes": ["The moments are spins alone, and a site's is that within a sphere whose radius is about 0.4 of its atom's shortest bond. That holds only a third to three quarters of a 4d or 5d ion's spin.", "A label such as O1 counts that element's sites, in the structure's order."], "caution": "Some of these results are doubtful; see the notes after them.", "values": {"magnetic_order": "antiferromagnetic", "kind_of_order_is_decided_in_this_method": true, "net_moment_μB_per_formula_unit": 0.0, "site_moments_μB": {"Ru": [0.78, -0.78], "O1": [0.16, -0.16], "O2": [0.18, -0.18]}, "list_of_orders": [{"order": "the ground state's order (spins opposed in 2/3 of the Ru–Ru pairs at 5.16 Å and 1/3 at 6.06 Å)", "energy_meV_per_magnetic_atom": -2.8}, {"order": "spins opposed in 2/3 of the Ru–Ru pairs at 5.16 Å and 2/3 at 6.06 Å", "energy_meV_per_magnetic_atom": -2.7}, {"order": "spins opposed in 1/3 of the Ru–Ru pairs at 5.16 Å and 2/3 at 6.06 Å", "energy_meV_per_magnetic_atom": -2.7}, {"order": "spins opposed in 1/3 of the Ru–Ru pairs at 5.16 Å and 1/3 at 6.06 Å", "energy_meV_per_magnetic_atom": -2.4}, {"order": "spins opposed in all of the Ru–Ru pairs at 5.16 Å and all at 6.06 Å", "energy_meV_per_magnetic_atom": -1.7}, {"order": "parallel spins", "energy_meV_per_magnetic_atom": 0}]}, "structure": {"cell": {"a": 6.419, "c": 8.386}, "sites": [["Cs", "1a", 0, 0, 0], ["Cs", "2d", "1/3", "2/3", 0.3405], ["K", "1b", 0, 0, 0.5], ["Ru", "2d", "1/3", "2/3", 0.7859], ["O", "2d", "1/3", "2/3", 0.9941], ["O", "6i", 0.1854, 0.8146, 0.7041]], "relaxed_in": "r²SCAN", "starting_structure": "a calculated one from the Alexandria database"}, "ground_state": {"method": "r²SCAN", "program": "dft", "energy_above_hull_meV_per_atom": 1}, "notes_on_the_results": {"notes": ["By their coarse meshes of k-points, the list's energies can be several meV off.", "Spins are opposed in 2/3 of the Ru–Ru pairs at 5.16 Å and in 1/3 at 6.06 Å. The spins form (101) layers 1.1 to 3.5 Å apart, two up and two down.", "This is the lowest state found from nine collinear starts. The list's distances and energies, per Ru, are from rougher runs with fewer k-points, on the structure relaxed from parallel spins. With the full k-points, and relaxed only where that promised a gain, this state lies 2.7 meV per Ru below parallel spins. Relaxing this order promised next to no gain, so its structure is the one to which the parallel start relaxed. The list leaves out further states, from −1.3 up.", "Without a U, the gap in r²SCAN of a compound with moments on an open d shell can be several times too narrow.", "The ground state leaves out spin–orbit coupling, which is strong on Ru, and can change or remove the moments, and with them the order and any gap."]}}